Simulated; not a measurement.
{"formula": "NaSr3Be3(BO3)3F4", "space_group": "R3m", "property": "infrared spectrum", "method": {"name": "r²SCAN, from the harmonic vibrations at Γ and the Born charges", "program": "dft", "known_error": "In our tests of r²SCAN on 200 measured infrared and Raman lines of 41 crystals, half of the frequencies were within 1.6% and nine in ten within 7%, soft ones worst, but no intensity was compared with a measurement."}, "notes": ["By symmetry, the optical modes are 14A1 + 22E, seen in both Raman and infrared spectra; and 8A2, seen in neither.", "Only a few kinds of bond are examined in naming a mode's motion, so it may also stretch others.", "The lines are at their harmonic, transverse frequencies. Stability away from Γ wasn't calculated. Intensities are areas, averaged over directions and for a mole of the formula as it's written. A relative one has the largest as 100, and is null where symmetry forbids the line. Brackets give the direction of the field that is absorbed. Only the main shares of the kinetic energy are given.", "The remaining notes are on the crystal's structure and ground state.", "The gap in r²SCAN is typically 20 to 30% too narrow, by our tests."], "caution": "Some of these results are doubtful; see the notes after them.", "structure": {"cell": {"a": 10.506, "c": 8.373}, "sites": [["Na", "3a", 0, 0, 0.0003], ["Sr", "9b", 0.1308, 0.8692, 0.6671], ["Be", "9b", 0.242, 0.758, 0.9687], ["B", "9b", 0.1556, 0.8444, 0.1921], ["O", "9b", 0.2297, 0.7703, 0.1554], ["O", "18c", 0.0059, 0.2413, 0.2095], ["F", "3a", 0, 0, 0.2788], ["F", "9b", 0.2397, 0.7603, 0.4977]], "relaxed_in": "r²SCAN", "starting_structure": "a measured one from the Crystallography Open Database"}, "values": {"infrared_active_lines": 36, "strongest_line_cm-1": 1273, "its_intensity_km_per_mol": 5506, "total_intensity_km_per_mol": 13991, "highest_polar_longitudinal_frequency_cm-1": 1384, "lines": [{"frequency_cm-1": 22, "symmetry": "A2", "relative_intensity": null, "raman_active": false, "kinetic_energy": "O 53%, Sr 44%"}, {"frequency_cm-1": 81, "symmetry": "E (⊥ c)", "relative_intensity": 3, "raman_active": true, "kinetic_energy": "Na 31%, O 26%, F 20%"}, {"frequency_cm-1": 110, "symmetry": "E (⊥ c)", "relative_intensity": 0, "raman_active": true, "kinetic_energy": "Sr 87%"}, {"frequency_cm-1": 133, "symmetry": "A1 (∥ c)", "relative_intensity": 1, "raman_active": true, "kinetic_energy": "Sr 70%, O 18%"}, {"frequency_cm-1": 136, "symmetry": "E (⊥ c)", "relative_intensity": 0, "raman_active": true, "kinetic_energy": "Sr 53%, O 36%"}, {"frequency_cm-1": 140, "symmetry": "E (⊥ c)", "relative_intensity": 6, "raman_active": true, "kinetic_energy": "Sr 40%, O 33%"}, {"frequency_cm-1": 151, "symmetry": "A2", "relative_intensity": null, "raman_active": false, "kinetic_energy": "Sr 51%, O 49%"}, {"frequency_cm-1": 155, "symmetry": "A1 (∥ c)", "relative_intensity": 4, "raman_active": true, "kinetic_energy": "Sr 67%, O 19%"}, {"frequency_cm-1": 181, "symmetry": "A2", "relative_intensity": null, "raman_active": false, "kinetic_energy": "F 47%, O 43%"}, {"frequency_cm-1": 191, "symmetry": "E (⊥ c)", "relative_intensity": 0, "raman_active": true, "kinetic_energy": "O 52%, Sr 27%"}, {"frequency_cm-1": 195, "symmetry": "A1 (∥ c)", "relative_intensity": 0, "raman_active": true, "kinetic_energy": "Na 41%, F 28%, O 19%"}, {"frequency_cm-1": 209, "symmetry": "E (⊥ c)", "relative_intensity": 0, "raman_active": true, "kinetic_energy": "O 54%, Sr 19%"}, {"frequency_cm-1": 225, "symmetry": "A2", "relative_intensity": null, "raman_active": false, "kinetic_energy": "F 51%, O 36%"}, {"frequency_cm-1": 235, "symmetry": "E (⊥ c)", "relative_intensity": 10, "raman_active": true, "kinetic_energy": "F 65%, O 19%"}, {"frequency_cm-1": 238, "symmetry": "A1 (∥ c)", "relative_intensity": 0, "raman_active": true, "kinetic_energy": "F 70%, O 16%"}, {"frequency_cm-1": 257, "symmetry": "E (⊥ c)", "relative_intensity": 0, "raman_active": true, "kinetic_energy": "F 76%"}, {"frequency_cm-1": 270, "symmetry": "E (⊥ c)", "relative_intensity": 4, "raman_active": true, "kinetic_energy": "O 59%, F 22%", "motion": "turns BO₃ groups"}, {"frequency_cm-1": 285, "symmetry": "A1 (∥ c)", "relative_intensity": 6, "raman_active": true, "kinetic_energy": "F 71%, Na 21%"}, {"frequency_cm-1": 298, "symmetry": "E (⊥ c)", "relative_intensity": 0, "raman_active": true, "kinetic_energy": "F 88%"}, {"frequency_cm-1": 313, "symmetry": "A1 (∥ c)", "relative_intensity": 0, "raman_active": true, "kinetic_energy": "F 75%, Na 23%"}, {"frequency_cm-1": 321, "symmetry": "E (⊥ c)", "relative_intensity": 1, "raman_active": true, "kinetic_energy": "O 73%", "motion": "shifts BO₃ groups"}, {"frequency_cm-1": 368, "symmetry": "A2", "relative_intensity": null, "raman_active": false, "kinetic_energy": "O 92%", "motion": "turns BO₃ groups"}, {"frequency_cm-1": 402, "symmetry": "E (⊥ c)", "relative_intensity": 0, "raman_active": true, "kinetic_energy": "O 65%, F 18%"}, {"frequency_cm-1": 409, "symmetry": "A1 (∥ c)", "relative_intensity": 0, "raman_active": true, "kinetic_energy": "O 49%, F 32%, B 15%", "motion": "shifts BO₃ groups"}, {"frequency_cm-1": 467, "symmetry": "A1 (∥ c)", "relative_intensity": 0, "raman_active": true, "kinetic_energy": "O 91%", "motion": "turns BO₃ groups"}, {"frequency_cm-1": 483, "symmetry": "E (⊥ c)", "relative_intensity": 5, "raman_active": true, "kinetic_energy": "F 46%, O 37%"}, {"frequency_cm-1": 505, "symmetry": "A2", "relative_intensity": null, "raman_active": false, "kinetic_energy": "O 64%, Be 31%", "motion": "bends BO₃ groups"}, {"frequency_cm-1": 553, "symmetry": "E (⊥ c)", "relative_intensity": 6, "raman_active": true, "kinetic_energy": "Be 68%, O 21%", "motion": "stretches Be–F"}, {"frequency_cm-1": 556, "symmetry": "A1 (∥ c)", "relative_intensity": 1, "raman_active": true, "kinetic_energy": "O 62%, Be 33%", "motion": "bends BO₃ groups"}, {"frequency_cm-1": 609, "symmetry": "E (⊥ c)", "relative_intensity": 0, "raman_active": true, "kinetic_energy": "O 80%", "motion": "bends BO₃ groups"}, {"frequency_cm-1": 682, "symmetry": "E (⊥ c)", "relative_intensity": 24, "raman_active": true, "kinetic_energy": "O 66%, Be 25%", "motion": "bends BO₃ groups"}, {"frequency_cm-1": 726, "symmetry": "A1 (∥ c)", "relative_intensity": 0, "raman_active": true, "kinetic_energy": "B 61%, Be 20%, O 19%", "motion": "bends BO₃ groups"}, {"frequency_cm-1": 762, "symmetry": "E (⊥ c)", "relative_intensity": 0, "raman_active": true, "kinetic_energy": "B 55%, O 30%, Be 15%", "motion": "bends BO₃ groups"}, {"frequency_cm-1": 778, "symmetry": "E (⊥ c)", "relative_intensity": 11, "raman_active": true, "kinetic_energy": "O 42%, Be 41%, B 17%"}, {"frequency_cm-1": 826, "symmetry": "A1 (∥ c)", "relative_intensity": 2, "raman_active": true, "kinetic_energy": "Be 54%, O 30%, B 16%"}, {"frequency_cm-1": 868, "symmetry": "A2", "relative_intensity": null, "raman_active": false, "kinetic_energy": "Be 60%, O 39%", "motion": "stretches Be–O"}, {"frequency_cm-1": 875, "symmetry": "A1 (∥ c)", "relative_intensity": 36, "raman_active": true, "kinetic_energy": "Be 68%, O 28%", "motion": "stretches Be–O"}, {"frequency_cm-1": 877, "symmetry": "E (⊥ c)", "relative_intensity": 13, "raman_active": true, "kinetic_energy": "Be 66%, O 32%", "motion": "stretches Be–O"}, {"frequency_cm-1": 996, "symmetry": "A1 (∥ c)", "relative_intensity": 0, "raman_active": true, "kinetic_energy": "O 94%", "motion": "stretches B–O symmetrically"}, {"frequency_cm-1": 1041, "symmetry": "E (⊥ c)", "relative_intensity": 7, "raman_active": true, "kinetic_energy": "O 71%, Be 28%", "motion": "stretches B–O symmetrically"}, {"frequency_cm-1": 1273, "symmetry": "E (⊥ c)", "relative_intensity": 100, "raman_active": true, "kinetic_energy": "B 74%, O 24%", "motion": "stretches B–O antisymmetrically"}, {"frequency_cm-1": 1281, "symmetry": "A1 (∥ c)", "relative_intensity": 2, "raman_active": true, "kinetic_energy": "B 72%, O 25%", "motion": "stretches B–O antisymmetrically"}, {"frequency_cm-1": 1304, "symmetry": "A2", "relative_intensity": null, "raman_active": false, "kinetic_energy": "B 75%, O 24%", "motion": "stretches B–O antisymmetrically"}, {"frequency_cm-1": 1346, "symmetry": "E (⊥ c)", "relative_intensity": 9, "raman_active": true, "kinetic_energy": "B 69%, O 30%", "motion": "stretches B–O antisymmetrically"}]}, "ground_state": {"method": "r²SCAN", "program": "dft", "energy_above_hull_meV_per_atom": 44, "magnetic_order": "none"}, "notes_on_the_results": {"notes": ["The Born charges, as means over directions and each element's atoms, are 1.11 for Na, 2.46 for Sr, 1.83 for Be, 1.97 for B, −1.67 for O and −1.20 for F. A line's dipole needn't follow from the mean Born charges, since their principal values run from 0.58 to 2.68 for B, from −2.48 to −1.07 for O and from −1.42 to −0.67 for F.", "The lowest vibration at Γ, at 22 cm⁻¹, is too near zero to tell whether the crystal would distort."]}, "run_times": {"this_property": ["r²SCAN DFPT Γ-point phonons, permittivity and Born charges with their ground state (23 atoms, 54 k-points, further k-points of its own for the field's response): 47 s on 16 vCPUs (AMD EPYC)."]}}